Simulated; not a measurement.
{"formula": "Zr3AlC", "space_group": "Cmcm", "property": "surface energy and work function", "of": {"face": "(0 1 0)", "terminations": ["2 Al, with 2 Zr at 1.43 Å beneath it as cut", "2 Zr, with Zr at 0.98 Å beneath it as cut"]}, "method": {"name": "r²SCAN on a slab", "program": "dft", "known_error": "In our r²SCAN tests, work functions were 0.2 eV too low on average and up to 0.7 (37 faces of 16 crystals), and five elements' mean surface energies within 21% of measurement; compounds' are untested."}, "notes": ["The surface stress is rough: in our test on one face of a metal, it went from 0.8 to 1.9 N/m with the mesh and the thickness.", "The cut breaks 28.9 Zr–Al (2.93 to 3.44 Å) and 12.8 Zr–Zr (3.41 Å) bonds per nm², for the two new faces together.", "The slab's two sides differ, so its energy and stress are their means, and any pair of numbers is in the order of the terminations.", "The slab is bare and stoichiometric. A learned potential (PET-OMat) chose its cut and starting positions, from which r²SCAN relaxed it, with its middle held. A reconstruction may have been missed, and no other thickness was tried."], "values": {"mean_surface_energy_J_per_m2": 1.96, "work_function_eV": [4.23, 3.53], "mean_tensile_surface_stress_averaged_over_directions_N_per_m": 1.5, "outer_atoms_move_out_from_slab_middle_A": [{"Al": {"least": -0.23, "greatest": -0.07}}, {"Zr": -0.11}]}, "structure": {"cell": {"a": 3.409, "b": 11.671, "c": 9.15}, "sites": [["Zr", "4c", 0, 0.0439, 0.25], ["Zr", "8f", 0, 0.3722, 0.0419], ["Al", "4c", 0, 0.7491, 0.25], ["C", "4a", 0, 0, 0]], "relaxed_in": "r²SCAN", "starting_structure": "a calculated one from the Alexandria database", "slab": {"atoms": 30, "thickness_A": 17.5, "surface_cell": {"a": 3.41, "b": 9.15, "gamma": 90.0}}}, "ground_state": {"method": "r²SCAN", "program": "dft", "energy_above_hull_meV_per_atom": 2, "magnetic_order": "none"}, "notes_on_the_results": {"notes": ["Another cut of this face gives 1.84 J/m²."]}, "run_times": {"this_property": ["The learned potential PET-OMat, first guess at the structure, which DFT may not use (10 atoms): 7 s on 4 vCPUs (Intel Xeon).", "The learned potential PET-OMat, screening and relaxations of candidate slabs, 3 runs (at most 112 atoms): from 36 s (1 face) to 2.8 min (14 faces) on 16 vCPUs, summing to 4.1 min.", "r²SCAN relaxation in a fixed cell, 2 runs (cell with vacuum): 48 s (30 atoms, 33 k-points, 6 steps) and 56 s (20 atoms, 66 k-points, 5 steps) on 16 vCPUs.", "r²SCAN single point, 2 runs (cell with vacuum): 50 s (30 atoms, 64 k-points) and 55 s (20 atoms, 144 k-points) on 16 vCPUs (AMD EPYC).", "r²SCAN single point, 5 runs: from 43 s (10 atoms, 1,152 k-points) to 3.8 min (30 atoms, 96 k-points, cell with vacuum) on 4 vCPUs, summing to 9.7 min.", "r²SCAN relaxation in a fixed cell, 2 runs (30 atoms, 44 k-points, cell with vacuum): 1.9 min (4 steps) and 3.1 min (5 steps) on 4 vCPUs (Intel Xeon).", "Together these used 3.0 vCPU-hours.", "These runs were for 4 cuts of its faces together."]}}